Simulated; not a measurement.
{"property": "capture of carriers at a defect's level", "host": "α-quartz SiO₂", "formula": "SiO2", "space_group": "P3_221", "defect": "N on a site of O next to Sn on a site of Si", "symbol": "N_O–Sn_Si", "level": "(+2/+1)", "method": "Every value is calculated by DFT, and not measured, in our plane-wave PAW DFT code. Each is under its method's name: the screened hybrid HSE06; DD-r²SCAN, which is r²SCAN with a share of 1/ε∞ = 0.417 of unscreened exact exchange; the middle-range hybrid HISS; or plain r²SCAN, whose gap is too narrow. The cell has 144 sites, on r²SCAN's lattice, with one mean-value k-point and smooth cutoffs centred on 510 eV (HSE06 and HISS) and 540 eV (DD-r²SCAN and r²SCAN). Each charge's start came from a search of many sites, shapes and spins in r²SCAN and HSE06, on an earlier build. HSE06 relaxed those starts. To find two states that a downhill path joins, one charge's structure is then given the other charge and relaxed. Each method relaxed both states at those spins, and followed each along the line through the minima, with closed shells kept unpolarised. Lower electronic states were searched for at both minima's structures, and not at the other points. The points take a looser SCF tolerance than the default, which moved a test's energy by under 0.2 meV. Where the carrier leaves its orbital on the defect, the difference of the two curves is extended as a straight line. Levels have Kumagai and Oba's correction (Phys. Rev. B 89, 195205), and count from that method's own band edges. The ions beyond the cell are added, as a second vibration that a point charge displaces, to the relaxation energies, Huang–Rhys factors, light, barriers and cross-sections. Cross-sections follow Alkauskas, Yan and Van de Walle (Phys. Rev. B 90, 075202), on each method's anharmonic curves. All take HSE06's electron–phonon coupling with the bands within 26 meV of the edge, uncorrected for the cell's charge, and a point charge's Sommerfeld factor at HSE06's harmonic mean mass. That analysis is by our own code. There is no spin–orbit coupling, dispersion term, vibrational entropy or narrowing of the gap by vibrations.", "lab_check": {"result": "This kind missed most of the marks that were set before it was compared with measurements. Only its levels passed. The figures are HSE06's, mostly for Si, Ge and GaN, and no gate oxide or silicon nitride was checked.", "levels": "Passed in HSE06 and DD-r²SCAN, and missed in the other two. 55 of 57 were found, and missed by 0.13 eV on average (10% of the gap), and by up to 0.67. DD-r²SCAN's missed by 0.13, HISS's by 0.18 and r²SCAN's by 0.28. Differences within a host missed by 0.14 eV, which is 90% of their mean size, though those over 0.2 eV had the right sign in 93% of pairs. The only three in oxides (Ga₂O₃ and ZnO) were all about 0.4 eV too shallow (34 to 71% of their depth). HSE06's gaps of GaN and AlN are 8% too narrow, and the other hybrids' 5 to 16% too wide. Oxides' gaps may be further off.", "relaxation_energies": "Missed. 20 were too large by 0.17 eV on average (53% of the measured mean), as an offset and not a factor, and the other hybrids' were larger still. In GaN about 0.07 eV of that comes from how the measured ones are defined. Changes within a host were good to 28%, and those over 0.1 eV had the right sign in 96% of pairs. Ten phonon energies were 37% too low, largely as they leave out the ions beyond the cell.", "light": "Missed. All 16 energies were too low, by 0.45 eV on average (17%; DD-r²SCAN's missed by 12% and HISS's by 11%) and by up to 1.3 in ZnO, though changes over 0.2 eV within a host all had the right sign. Ten widths in GaN were within 11% on average, but their order was unreliable.", "cross_sections": "Missed badly. 30 of 44 got a value. The 16 that release under three times their relaxation energy were off by a median factor of 10, and by up to 10⁵. The other 14 were off by a median factor of about 6,000, and by up to 10¹⁰ or more, nearly all too low, as were all 7 at attractive centres.", "barriers": "Missed. The cross-sections' own had a value for only 11, which missed by 0.02 eV on average, or as much as their size. Of the 16 classical barriers on the curves, 8 were under 0.1 eV, and the rest were 0.12 to 2.3 eV. So a high barrier or a small cross-section here doesn't show that the real capture is slow."}, "known_error": "A random sample, of 69 levels of 25 defects, was repeated in HSE06 in a cell about twice as large, at one k-point. In gaps over 2 eV the levels moved by 0.3% of the gap on average, the relaxation energies by 1.5% of their mean and the barriers by 5% of theirs. In narrower gaps those were 1.3%, 7% and 27%, the last mostly in a few cases. Cross-sections typically moved under twofold, but at worst by over 10⁵ (in Ge). By the later, fuller set of those repeats, about one in nine distances between the minima, and one in seven Huang–Rhys factors, moved by 10% or more. Searching 26 crossings in all coordinates changed their barriers by about 20% of their mean, and lowered 5 by over 0.1 eV. In a small cell, VASP's HSE06 repeated 172 sums of the two relaxation energies to 0.3% of their mean in the wider gaps, and to 0.5% in the narrower. In one more it ended in another electronic state, and was 55% higher. A barrier that rests on an extended curve is rough. Searching 61 defects again, with three times the random moves, found a lower state at 7 of their 183 stable charges (4%).", "definitions": "Q is the mass-weighted distance along the straight line from the higher charge's minimum (x = 0) to the lower's (x = 1). A charge's relaxation energy is its energy at the other's structure above its own minimum. Its phonon energy is from the cell's curvature along Q about that minimum, and its Huang–Rhys factor counts the phonons in its relaxation. A barrier on the curves is the least classical energy at which the two states meet, with the carrier at its band's edge. Tunnelling or a crossing off the line can make a real activation energy far lower, and a repulsive centre's field adds to it. Marcus's is (released − λ)²/4λ, for the mean relaxation energy λ, where the two are within twofold. A capture is inverted if it releases more than the final charge's relaxation energy. Light's energies are vertical ones, between the level and that band's edge. They're given where they lie in the gap and both charges keep the carrier on the defect, and don't show that it glows. A width is at half height, for a Gaussian. It takes one vibration along the line for all those in the cell, and so is narrower than they would give wherever soft and stiff ones both take part. A cross-section is for direct capture by many phonons alone, into one final structure, and is the coefficient over √(3kT/m), with the density-of-states mass. It leaves out capture through excited or hydrogen-like states, other vibrations, Auger capture and light, so a real one can be far larger. The carrier is taken to be in its band, though many oxides trap holes by themselves. A host's atom between the sites, with an empty site beside it, has sometimes just swung aside by about 1 Å, with its bonds whole. A small v is a vacancy.", "notes_with_values_in_HSE06_unless_they_name_another_method": ["Some of these results are doubtful; see the notes after them."], "band_gap_eV": {"HSE06": 7.82, "DD-r²SCAN": 10.58, "HISS": 8.97, "r²SCAN": 6.61}, "level_above_valence_band_eV": {"HSE06": 2.43, "DD-r²SCAN": 4.0, "HISS": 3.14, "r²SCAN": 1.54}, "distance_between_the_minima_u½Å": {"HSE06": 8.19, "DD-r²SCAN": 8.75, "HISS": 8.39, "r²SCAN": 8.35}, "longest_move_of_an_atom_Å": {"HSE06": 0.89, "DD-r²SCAN": 0.85, "HISS": 0.82, "r²SCAN": 0.92}, "part_of_each_relaxation_energy_from_ions_beyond_the_cell_eV": 0.33, "states": [{"charge": 2, "net_spin_μB": 1, "structure_in_HSE06": "One N lies 0.55 Å from a 2-fold site of O, with 1 O at 1.30 Å, 1 Si at 1.84 Å and 1 Sn at 2.09 Å. One Sn lies between the sites, with 4 O at 1.88 to 2.40 Å and 1 N at 2.09 Å. A 4-fold site of Si is empty, 1.50 Å from the N and 1.55 Å from the Sn. Those two atoms are 2.09 Å apart.", "relaxation_energy_eV": {"HSE06": 1.82, "DD-r²SCAN": 2.15, "HISS": 2.07, "r²SCAN": 1.66}, "phonon_energy_meV": {"HSE06": 21, "DD-r²SCAN": 22, "HISS": 22, "r²SCAN": 21}, "Huang_Rhys_factor": {"HSE06": 72.0, "DD-r²SCAN": 84.0, "HISS": 81.0, "r²SCAN": 67.0}}, {"charge": 1, "net_spin_μB": 2, "structure_in_HSE06": "One N lies 0.71 Å from a 2-fold site of O, with 1 O at 1.31 Å, 1 Si at 1.83 Å and 1 Sn at 2.14 Å. One Sn lies between the sites, with 2 O at 1.93 to 1.96 Å and 1 N at 2.14 Å. A 4-fold site of Si is empty, 1.49 Å from the N and 1.32 Å from the Sn. Those two atoms are 2.14 Å apart.", "relaxation_energy_eV": {"HSE06": 1.87, "DD-r²SCAN": 2.18, "HISS": 2.1, "r²SCAN": 1.82}, "phonon_energy_meV": {"HSE06": 17, "DD-r²SCAN": 16, "HISS": 17, "r²SCAN": 17}, "Huang_Rhys_factor": {"HSE06": 92.0, "DD-r²SCAN": 120.0, "HISS": 110.0, "r²SCAN": 89.0}}], "electron_capture": {"reaction": "N_O–Sn_Si(+2) + e⁻ → N_O–Sn_Si(+1)", "centre": "attractive", "energy_released_eV": {"HSE06": 5.4, "DD-r²SCAN": 6.58, "HISS": 5.84, "r²SCAN": 5.07}, "barrier_on_the_curves_eV": {"HSE06": "over 2.5", "DD-r²SCAN": "over 2.5", "HISS": "over 2.5", "r²SCAN": "over 2.5"}, "Marcus's_barrier_eV": {"HSE06": 1.71, "DD-r²SCAN": 2.25, "HISS": 1.69, "r²SCAN": 1.6}, "emitted_light_eV": {"HSE06": 3.53, "DD-r²SCAN": 4.4, "HISS": 3.74, "r²SCAN": 3.26}, "its_width_at_0_K_eV": {"HSE06": 0.55, "DD-r²SCAN": 0.58, "HISS": 0.58, "r²SCAN": 0.55}, "absorbed_light_that_frees_the_carrier_eV": {"HSE06": 7.21, "DD-r²SCAN": 8.73, "HISS": 7.91}, "doubts_on_the_cross_section": "An attractive centre often captures much faster through its hydrogen-like states.", "direct_multiphonon_cross_section_at_300_K_cm²": {"HSE06": "under 1e-24", "DD-r²SCAN": "under 1e-24", "HISS": "under 1e-24", "r²SCAN": "under 1e-24"}, "in_HSE06": {"coupling_eV_per_u½Å": 0.065, "coupling_taken_at": "N_O–Sn_Si(+1)", "Sommerfeld_factor_at_300_K": 51.0}}, "hole_capture": {"reaction": "N_O–Sn_Si(+1) + h⁺ → N_O–Sn_Si(+2)", "centre": "repulsive", "energy_released_eV": {"HSE06": 2.43, "DD-r²SCAN": 4.0, "HISS": 3.14, "r²SCAN": 1.54}, "barrier_on_the_curves_eV": {"r²SCAN": 0.01}, "Marcus's_barrier_eV": {"HSE06": 0.05, "DD-r²SCAN": 0.39, "HISS": 0.13, "r²SCAN": 0.01}, "emitted_light_eV": {"HSE06": 0.61, "DD-r²SCAN": 1.85, "HISS": 1.07}, "its_width_at_0_K_eV": {"DD-r²SCAN": 0.54, "HISS": 0.54}, "absorbed_light_that_frees_the_carrier_eV": {"HSE06": 4.3, "DD-r²SCAN": 6.18, "HISS": 5.23, "r²SCAN": 3.35}, "doubts_on_the_cross_section": "In HSE06 the curves cross close to the minimum at which the coupling was taken, where a coupling that is linear in the move vanishes, so the cross-section may be off tenfold or more, mostly by being too small. A point charge overstates the repulsion of so heavy or weakly screened a carrier.", "direct_multiphonon_cross_section_at_300_K_cm²": {"HSE06": "under 1e-24", "DD-r²SCAN": "under 1e-24", "HISS": "under 1e-24"}, "in_HSE06": {"coupling_eV_per_u½Å": 0.0056, "coupling_taken_at": "N_O–Sn_Si(+1)", "Sommerfeld_factor_at_300_K": 4.2e-10}}, "agreement_between_methods": {"the_level_lies": {"in the gap's lower half": "HSE06, DD-r²SCAN, HISS and r²SCAN"}, "the_lower_barrier_on_the_curves_is": {"the hole's": "HSE06, DD-r²SCAN, HISS and r²SCAN"}, "the_electron's_capture_is": {"inverted": "HSE06, DD-r²SCAN, HISS and r²SCAN"}, "the_hole's_capture_is": {"inverted": "HSE06, DD-r²SCAN and HISS", "not inverted": "r²SCAN"}, "range_of_λ_among_the_hybrids_as_percent_of_its_mean": 16}, "atoms_in_HSE06": {"orbital_that_takes_the_carrier": "By Löwdin's projections at x = 0.5 and one k-point, which can make like atoms differ, it has 55% on Sn1 (mostly s), 9% on N1 (mostly p), 8% on O3 (mostly p) and 8% on O4 (mostly p), and 0% on the half of the atoms that is furthest from the defect.", "bonds_and_near_distances_that_change_most_Å_from_+2_to_+1": ["O5–Sn1 2.402 → 3.088", "O4–Sn1 2.108 → 2.519", "Si3–O4 1.739 → 1.659", "O5–Si4 1.704 → 1.631", "Si2–O1 1.774 → 1.716", "O3–Sn1 1.878 → 1.935"], "columns": "atom | place at x = 0, in Å from the defect's middle | move to x = 1, in Å | moments at x = 0 and 1, in μB | Bader charges likewise", "nearest_atoms": ["N1 | -0.95 0.53 0.09 | -0.11 -0.10 0.02 | 0.55 0.68 | -0.62 -0.61", "Sn1 | 1.01 0.10 -0.48 | 0.00 -0.13 0.30 | 0.02 0.51 | 2.53 1.93", "O1 | -1.22 -0.34 1.02 | -0.23 -0.19 -0.10 | 0.32 0.29 | -0.79 -0.85", "Si1 | -1.81 1.37 -1.30 | -0.01 -0.02 0.02 | 0.04 0.05 | 3.30 3.30", "O2 | 0.30 -1.56 -1.16 | -0.01 0.00 -0.03 | 0.01 0.06 | -1.46 -1.49", "O3 | 1.70 -0.20 1.24 | -0.46 -0.71 0.28 | 0.00 0.12 | -1.48 -1.46", "O4 | 2.52 0.11 -1.95 | 0.13 0.08 -0.13 | 0.00 0.08 | -1.58 -1.66", "O5 | 2.32 2.11 -0.58 | 0.29 0.41 -0.29 | 0.00 0.04 | -1.63 -1.68", "Si2 | -2.67 -0.58 2.00 | -0.08 -0.02 0.02 | 0.02 0.02 | 3.33 3.34", "Si3 | 2.46 -0.94 -3.34 | 0.06 0.07 -0.01 | 0.00 0.01 | 3.34 3.35", "O6 | 1.98 -2.31 2.89 | 0.32 -0.16 0.36 | 0.00 0.01 | -1.67 -1.67", "Si4 | 2.41 3.47 0.44 | 0.09 0.16 -0.12 | 0.00 0.01 | 3.34 3.35"]}, "curves_in_HSE06": {"columns": "x | Q in u½Å | the cell's energy in eV above its own minimum, of N_O–Sn_Si(+2) | of N_O–Sn_Si(+1). Brackets mark a point that the curve leaves out, as one charge's electrons are changing their state there or before it, and a dash one that wasn't obtained.", "points": ["-0.64 | -5.25 | 2.651 | 5.704", "-0.50 | -4.12 | 1.444 | 4.272", "-0.36 | -2.94 | 0.642 | 3.169", "-0.22 | -1.79 | 0.209 | 2.385", "0.00 | 0.00 | 0.000 | 1.537", "0.12 | 1.02 | 0.049 | 1.184", "0.25 | 2.05 | 0.173 | 0.894", "0.38 | 3.07 | 0.343 | 0.649", "0.50 | 4.09 | 0.539 | 0.440", "0.62 | 5.12 | 0.751 | 0.265", "0.75 | 6.14 | 0.974 | 0.127", "0.88 | 7.16 | 1.216 | 0.034", "1.00 | 8.19 | 1.485 | 0.000", "1.26 | 10.29 | 2.195 | 0.182", "1.46 | 11.93 | 2.966 | 0.633", "1.66 | 13.57 | 3.999 | 1.421", "1.86 | 15.24 | 5.356 | 2.613"]}, "host_crystal": {"primitive_cell_Å": ["4.9192 0.0000 0.0000", "-2.4596 4.2602 0.0000", "0.0000 0.0000 5.4160"], "supercell_matrix": [[-2, 1, 0], [-2, -3, 0], [2, 1, 2]], "nearest_image_Å": 13, "means_over_directions_in_r²SCAN": {"optical_permittivity": 2.4, "static_permittivity": 4.5, "mean_longitudinal_optical_phonon_meV": 124}, "masses_of_one_band_and_valley_in_HSE06": {"electron": {"density_of_states": 0.49, "harmonic_mean": 0.49}, "hole": {"density_of_states": 4.2, "harmonic_mean": 3.0}}}, "notes_on_the_results": {"notes_with_values_in_HSE06_unless_they_name_another_method": ["In N_O–Sn_Si(+2), Sn has left its site.", "The search for starts, in HSE06 or r²SCAN, met a state well under its own lowest N_O–Sn_Si(+2), at this charge or another, in which the host had rearranged further or another defect had formed. That state wasn't taken as a start.", "This N_O–Sn_Si(+1) lies 1.50 eV above the lowest that was found at that charge, and so is metastable. The level between the two charges' lowest states is at 0.92 eV from the valence band's edge.", "In N_O–Sn_Si(+1), Sn has left its site.", "The search for starts, in HSE06 or r²SCAN, met a state well under its own lowest N_O–Sn_Si(+1), at this charge or another, in which the host had rearranged further or another defect had formed. That state wasn't taken as a start.", "At the other charge's structure N_O–Sn_Si(+1) has a lower electronic state than the one whose values are given: by 1.21 eV in HSE06 (net spin 0 μB) and 1.15 eV in r²SCAN (net spin 0 μB).", "In HSE06, DD-r²SCAN, HISS and r²SCAN an atom moves by over 0.6 Å, so one straight vibration describes the change only roughly.", "A level that involves a strongly relaxed state can depend on the cell. "]}, "run_times": ["HSE06 relaxation and search for lower electronic states in our DFT code, 4 runs (144 atoms): 20 to 50 s each on one H100.", "HSE06 in our DFT code: both charges' relaxations, the points of both curves, and the searches for lower electronic states (144 atoms): 188 s on one H100.", "HSE06 relaxation of the perfect supercell, and band edges in the primitive cell, in our DFT code (144 atoms): 15 s on one H200.", "HSE06 electron–phonon couplings with the band edges in our DFT code (144 atoms): 156 s on one H100.", "DD-r²SCAN in our DFT code: both charges' relaxations, the points of both curves, and the searches for lower electronic states (144 atoms): 286 s on one H100.", "DD-r²SCAN relaxation of the perfect supercell, and band edges in the primitive cell, in our DFT code (144 atoms): 14 s on one H200.", "HISS in our DFT code: both charges' relaxations, the points of both curves, and the searches for lower electronic states (144 atoms): 263 s on one H100.", "HISS relaxation of the perfect supercell, and band edges in the primitive cell, in our DFT code (144 atoms): 24 s on one H200.", "r²SCAN in our DFT code: both charges' relaxations, the points of both curves, and the searches for lower electronic states (144 atoms): 925 s on 32 vCPUs (Intel Xeon 6975P-C).", "r²SCAN relaxation of the perfect supercell, and band edges in the primitive cell, in our DFT code (144 atoms): 10 s on 32 vCPUs (AMD EPYC)."]}